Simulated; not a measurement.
{"formula": "Rb2WS4", "space_group": "Pnma", "property": "band gap", "method": {"name": "HSE06, without phonons or spin–orbit coupling, but for the values that name the coupling", "program": "dft", "known_error": "In our tests on 150 semiconductors to which it gave 1 to 4 eV, HSE06 missed the measured gap by 0.3 eV on average, and was up to about 1 eV too narrow in ionic ones."}, "notes": ["The change that spin–orbit coupling makes to the gap is from HSE06 made self-consistent with it."], "structure": {"cell": {"a": 9.624, "b": 6.993, "c": 12.384}, "sites": [["Rb", "4c", 0.0412, 0.25, 0.1664], ["Rb", "4c", 0.3404, 0.25, 0.8908], ["W", "4c", 0.2517, 0.25, 0.5727], ["S", "4c", 0.213, 0.25, 0.3984], ["S", "4c", 0.4764, 0.25, 0.6075], ["S", "8d", 0.1549, 0.503, 0.6438]], "relaxed_in": "r²SCAN+rVV10", "starting_structure": "a measured one from the Crystallography Open Database"}, "values": {"band_gap_eV": 2.76, "gap_type": "direct", "valence_top_at": "Γ", "conduction_bottom_at": "Γ", "least_direct_gap_eV": 2.76, "band_gap_with_spin_orbit_eV": 2.76, "least_direct_gap_with_spin_orbit_eV": 2.76}, "ground_state": {"method": "r²SCAN+rVV10", "program": "dft", "energy_above_hull_meV_per_atom": 0, "band_gap_eV": 2.18, "band_gap_with_spin_orbit_eV": 2.17, "magnetic_order": "none"}, "run_times": {"this_property": ["HSE06 single point with band energies (28 atoms, 12 k-points, bands at 6 k-points): 40 s on 32 vCPUs (AMD EPYC).", "HSE06 single point (28 atoms, 8 k-points): 22 s on 32 vCPUs (AMD EPYC).", "HSE06+SOC single point (28 atoms, 8 k-points): 83 s on 32 vCPUs (AMD EPYC).", "Together these used 77 vCPU-minutes."]}}